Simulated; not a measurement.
{"formula": "Rb2PbCdCl6", "space_group": "Fm-3m", "property": "band gap", "method": {"name": "HSE06, without phonons or spin–orbit coupling, but for the values that name the coupling", "program": "dft", "known_error": "In our tests on ten halides of Tl or Pb, HSE06 without spin–orbit coupling missed the measured gap by 0.3 eV on average, either way."}, "notes": ["HSE06's band edges were sought on its k-mesh, at points where the ground state's bands lie at or near their edges, and where its own levels pointed to a narrower gap. So a place that symmetry doesn't fix is usually taken from those bands, and is only rough.", "The change that spin–orbit coupling makes to the gap is from HSE06 made self-consistent with it.", "In our tests on five halides of Tl or Pb, HSE06's gap with the coupling was 0.4 to 1.0 eV narrower than the measured one.", "Coordinates of k are in the reciprocal axes of the conventional cell."], "values": {"band_gap_eV": 3.46, "gap_type": "indirect", "valence_top_at": "X", "conduction_bottom_at": "L", "least_direct_gap_eV": 4.36, "least_direct_gap_at": "near k = (0.7, 0.41, 0.34)", "band_gap_with_spin_orbit_eV": 3.21, "least_direct_gap_with_spin_orbit_eV": 4.08}, "structure": {"cell": {"a": 10.778}, "sites": [["Rb", "8c", 0.25, 0.25, 0.25], ["Pb", "4a", 0, 0, 0], ["Cd", "4b", 0.5, 0.5, 0.5], ["Cl", "24e", 0.2598, 0, 0]], "relaxed_in": "r²SCAN+rVV10", "starting_structure": "a calculated one from the Alexandria database"}, "ground_state": {"method": "r²SCAN+rVV10", "program": "dft", "energy_above_hull_meV_per_atom": 56, "band_gap_eV": 2.96, "band_gap_with_spin_orbit_eV": 2.72, "magnetic_order": "none"}, "run_times": {"this_property": ["HSE06 single point with band energies, 2 runs (10 atoms): 12 s (3×3×3 k-mesh, bands at 4 k-points) and 15 s (16 k-points, bands at 2 k-points) on 16 vCPUs (Intel Xeon).", "HSE06+SOC single point with band energies (10 atoms, 16 k-points, bands at 2 k-points): 73 s on 16 vCPUs (Intel Xeon).", "Together these used 27 vCPU-minutes."]}}